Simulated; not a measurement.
{"formula": "AgZnPO4", "space_group": "P2_1/c", "property": "dielectric response", "method": {"name": "r²SCAN perturbation theory, at 0 K", "program": "dft", "known_error": "In our tests against measurements, in r²SCAN, electronic permittivities under 5, in transition metals' compounds, were typically 10% off (4 crystals), and static ones under 20 were 4% off (85, mostly measured at room temperature)."}, "notes": ["The indices and the reflectance, at normal incidence, hold well below the gap and above the vibrations, and the polarisability is by Clausius and Mossotti's relation. A single permittivity is a mean over directions, and the single index and the reflectance follow from the mean electronic permittivity. The principal indices are listed lowest first, and the birefringence is their spread.", "Tensors have x along a and y in the plane of a and b, and a Born tensor is that of the atom at its site's listed position, with a row for each direction of the field. An element's sites are numbered in the structure's order.", "The listed frequencies are harmonic, at Γ and transverse, with each degenerate set given once. Stability away from Γ wasn't calculated.", "The remaining notes are on the crystal's structure and ground state.", "r²SCAN puts Cu's and Ag's filled d levels too high, so such a compound's gap is typically 0.8 to 1.5 eV too narrow, and can close."], "structure": {"cell": {"a": 5.119, "b": 10.447, "c": 8.871, "beta": 124.08}, "sites": [["Ag", "4e", 0.1705, 0.1058, 0.4843], ["Zn", "4e", 0.3429, 0.6579, 0.5262], ["P", "4e", 0.3853, 0.1059, 0.2066], ["O", "4e", 0.0709, 0.1221, 0.1905], ["O", "4e", 0.3509, 0.671, 0.1155], ["O", "4e", 0.351, 0.1645, 0.0377], ["O", "4e", 0.4771, 0.5371, 0.7237]], "relaxed_in": "r²SCAN", "starting_structure": "a measured one from the Crystallography Open Database"}, "values": {"static_permittivity": 6.87, "electronic_permittivity": 2.95, "ionic_permittivity": 3.91, "refractive_index": 1.72, "principal_refractive_indices": [1.715, 1.715, 1.725], "birefringence": 0.01, "reflectance_below_the_gap": 0.07, "electronic_polarisability_Å3_per_formula_unit": 9.25, "static_permittivity_tensor": [[7.13, 0, -0.4], [0, 7.43, 0], [-0.4, 0, 6.05]], "electronic_permittivity_tensor": [[2.96, 0, 0.02], [0, 2.94, 0], [0.02, 0, 2.95]], "born_charges_e": [{"site": "Ag", "mean": 1.29, "tensor": [[1.23, -0.01, 0.02], [0, 1.19, -0.2], [0.12, -0.11, 1.45]]}, {"site": "Zn", "mean": 2.21, "tensor": [[2.16, 0.06, 0.09], [0.04, 2.26, -0.07], [-0.15, 0.07, 2.2]]}, {"site": "P", "mean": 3.39, "tensor": [[3.58, -0.04, -0.09], [0.04, 3.3, -0.18], [0.12, -0.06, 3.29]]}, {"site": "O1", "mean": -1.73, "tensor": [[-2.58, 0.12, -0.16], [0.14, -0.96, 0.13], [-0.26, 0.12, -1.65]]}, {"site": "O2", "mean": -1.75, "tensor": [[-1.53, -0.01, -0.35], [-0.04, -1.79, 0.49], [-0.38, 0.62, -1.92]]}, {"site": "O3", "mean": -1.69, "tensor": [[-1.8, -0.13, 0.6], [-0.13, -1.56, 0.45], [0.62, 0.51, -1.72]]}, {"site": "O4", "mean": -1.72, "tensor": [[-1.07, -0.4, -0.11], [-0.32, -2.45, 0.11], [-0.06, 0.08, -1.65]]}], "infrared_active_frequencies_cm-1": [57, 59, 59, 68, 81, 81, 103, 118, 130, 146, 153, 178, 191, 197, 206, 259, 261, 340, 342, 356, 364, 389, 405, 502, 506, 528, 531, 576, 577, 625, 625, 959, 961, 995, 1001, 1029, 1029, 1083, 1090], "permittivity_that_each_adds": [0.06, 0.09, 0.02, 0.25, 0.06, 0.5, 0.02, 0.34, 0.09, 0.08, 0.08, 0.63, 0.1, 0.01, 0.07, 0.45, 0.03, 0.02, 0.2, 0.01, 0.0, 0.09, 0.0, 0.03, 0.01, 0.01, 0.03, 0.01, 0.07, 0.02, 0.1, 0.0, 0.0, 0.12, 0.15, 0.14, 0.0, 0.02, 0.01], "other_optical_frequencies_cm-1": [37, 55, 68, 70, 74, 74, 88, 93, 100, 107, 109, 128, 138, 152, 163, 179, 180, 213, 260, 275, 334, 337, 358, 360, 391, 398, 508, 510, 536, 536, 580, 583, 638, 653, 959, 962, 988, 1012, 1012, 1024, 1035, 1083], "highest_polar_longitudinal_frequency_cm-1": 1108}, "ground_state": {"method": "r²SCAN", "program": "dft", "energy_above_hull_meV_per_atom": 0, "magnetic_order": "none"}, "notes_on_the_results": {"notes": ["Of the 3.91 that the ions add to the mean permittivity, 0.63 comes from the vibration at 178 cm⁻¹ (kinetic energy 51% O, 29% Zn and 13% Ag), 0.50 from that at 81 cm⁻¹ (56% Ag, 20% O and 17% Zn) and 0.45 from that at 259 cm⁻¹ (46% O, 32% Zn and 19% P). The lowest vibration that adds 0.1 or more is at 68 cm⁻¹ (46% Ag, 27% Zn and 19% O), and adds 0.25. The polar vibrations' mean frequency, weighted by what each adds and taken over inverse squares, is 125 cm⁻¹. That leaves out those under 59 cm⁻¹, which together add only 0.06.", "The lowest optical vibration's kinetic energy is 74% Ag and 11% O, and the highest one's 60% O and 40% P.", "The structure's symmetry forbids piezoelectricity.", "The remaining notes are on the crystal's structure and ground state.", "An estimate puts this formula's other structure higher. It rests on a stored DFT result in the DFT code's r²SCAN+rVV10, shifted by a fit to the scale of the DFT code's r²SCAN. Only the shift depends on a structure that a learned potential relaxed."]}, "run_times": {"this_property": ["r²SCAN DFPT Γ-point phonons, permittivity and Born charges with their ground state (28 atoms, 54 k-points, further k-points of its own for the field's response): 3.5 min on 16 vCPUs (AMD EPYC)."]}}